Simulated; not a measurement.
{"formula": "Mg2TeSe", "space_group": "I-42d", "property": "point defect", "of": {"defect": "Br on Se's site"}, "method": {"name": "HSE06 supercell at one k-point, with the atoms held where r²SCAN+rVV10 left them after a search in PBEsol, and corrected for its size", "program": "VASP 6.6.1, with our DFT code for the band gap and the permittivities, and pydefect 0.10.1 for the correction", "known_error": "Twenty donors' levels were 0.13 eV from measured ones on average, but the eight deeper than 0.1 eV were 0.3 off and the worst 1.2."}, "notes": ["Charges from +1 to −1 were calculated, in a supercell of 48 atoms whose images lie 11.6 Å apart. There, at one mean-value k-point, away from Γ, VASP relaxed eight defect structures with PBEsol, and then, with r²SCAN+rVV10, the best at each charge that the defect held. A relaxation stops, often at its first step in the second functional, once it is predicted to gain under 4 meV more in the first or 8 meV in the second, and that gain is counted. One that runs out of steps may have up to 50 meV left. The size correction (after Kumagai and Oba) uses a static permittivity of 7.0 to 7.1 by axis.", "Only the nearest neighbours are listed, so longer bonds may be left out.", "The remaining notes are on the crystal's structure and ground state.", "The gap in r²SCAN+rVV10 is typically 20 to 30% too narrow, by our tests.", "With spin–orbit coupling a gap in r²SCAN+rVV10 is usually too narrow, so it needn't be nearer the real one than the gap without."], "caution": "Some of these results are doubtful; see the notes after them.", "structure": {"cell": {"a": 6.189, "c": 12.314}, "sites": [["Mg", "8d", 0.2773, 0.25, 0.125], ["Te", "4a", 0, 0, 0], ["Se", "4b", 0, 0, 0.5]], "relaxed_in": "r²SCAN+rVV10", "starting_structure": "a calculated one from the Alexandria database"}, "values": {"host_band_gap_eV": 3.27, "stable_charges": [1, -1], "further_charges_may_be_stable": true, "transition_levels": [{"charges": "+1/-1", "above_valence_band_eV": 3.2, "below_conduction_band_eV": 0.07}]}, "ground_state": {"method": "r²SCAN+rVV10", "program": "our DFT code", "energy_above_hull_meV_per_atom": 22, "magnetic_order": "none"}, "notes_on_the_results": {"notes": ["VASP then ran HSE06 on three of the defect's structures and on the perfect cell, with the atoms held. Those are the states that were stable in r²SCAN or might become so, and the hybrid hasn't tested any other charge. The valence-band top is the perfect cell's highest level, moved by r²SCAN's step from its k-point to the true top, and the gap of 3.3 eV is HSE06's by our DFT code. These values leave out spin–orbit coupling, which narrows the ground state's gap by 0.17 eV.", "As the Fermi level rises through the gap, the defect's charge goes from +1 to −1. (+1/−1) lies 3.20 eV above the valence-band top and 0.07 eV below the conduction-band bottom. It takes more than one electron at once, but there the charge 0 lies 0.01 eV higher, so near that a negative U isn't shown.", "Counting from the valence-band top, the study from r²SCAN+rVV10's energies, in the same gap, has (+1/0) at 3.14 eV.", "At a charge of +1, it has 4 Mg at 2.77 to 2.81 Å, where Se had 4 Mg at 2.58 Å. At a charge of −1, it has 2 Mg at 2.54 Å, where Se had 4 Mg at 2.58 Å (of which 2 Mg are now 3.18 to 3.21 Å away), and lies 0.8 Å off the site, and 2 Mg atoms have moved 0.8 Å off their sites.", "The level (+1/−1) lies so near the conduction-band bottom that the charge −1 may not be stable. HSE06 often makes so wide a gap too narrow, by a few tenths of an eV or, in the widest, by over 2 eV, so levels may lie further from one edge or both than is given, and one just inside the true gap may be missed.", "The remaining notes are on the crystal's structure and ground state.", "An estimate puts this formula's other structure higher. It rests on a stored DFT result in our DFT code's r²SCAN, shifted by a fit to the scale of our DFT code's r²SCAN+rVV10. Only the shift depends on a structure that a learned potential relaxed."]}, "run_times": {"this_property": ["Our DFT code, r²SCAN single point, 2 runs (8 atoms): 7 s (36 k-points) and 9 s (144 k-points) on 4 vCPUs (AMD EPYC).", "Our DFT code, r²SCAN single point with band energies, 3 runs (8 atoms): from 10 s (36 k-points, bands at 9 k-points) to 12 s (36 k-points, bands at 49 k-points) on 4 vCPUs (AMD EPYC), summing to 33 s.", "Our DFT code, HSE06 single point with band energies (8 atoms, 3×3×3 k-mesh, bands at 2 k-points): 22 s on 16 vCPUs (AMD EPYC).", "Our DFT code, r²SCAN DFPT Γ-point phonons, permittivity and Born charges with their ground state (8 atoms, 36 k-points, further k-points of its own for the field's response): 87 s on 4 vCPUs (AMD EPYC).", "pydefect, finite-size charge corrections, 9 runs: 2 to 3 s each on 4 vCPUs (AMD EPYC), summing to 25 s.", "Its runs, timed or not, include those on the perfect crystal, and the semilocal search for the defect's structures."]}}